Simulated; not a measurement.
{"formula": "Ni2InTe", "space_group": "Pbcm", "property": "electric field gradients and quadrupole couplings", "method": {"name": "r²SCAN", "program": "our DFT code", "known_error": "In our tests on 74 crystals, 83 quadrupole couplings of various elements lay typically 10% from the measured ones, and within 25% four times in five, though small ones can be far off."}, "notes": ["The gradients are for atoms at rest. Vzz is the tensor's principal value of largest size. A coupling is the size of eQVzz/h, for the isotope's tabulated quadrupole moment Q (Stone, IAEA, INDC(NDS)-0833, 2021). A site's number counts its element's sites in the structure's order.", "Spin–orbit coupling is left out, which can move the gradients at and beside In and Te. In our tests it moved some heavy elements' by next to nothing, and Bi's in Bi₂Se₃ by over half."], "caution": "Some of these results are doubtful; see the notes after them.", "values": {"sites": {"Ni1": {"Vzz_1e21_V_per_m2": 2.75, "asymmetry": 0.97, "isotope": "61Ni", "quadrupole_coupling_size_MHz": 10.8, "highest_NQR_line_MHz": 6.17}, "Ni2": {"Vzz_1e21_V_per_m2": -3.05, "asymmetry": 0.05, "isotope": "61Ni", "quadrupole_coupling_size_MHz": 11.9, "highest_NQR_line_MHz": 5.97}, "In": {"Vzz_1e21_V_per_m2": 7.21, "asymmetry": 0.81, "Vzz_axis": "along c", "isotope": "115In", "quadrupole_coupling_size_MHz": 135, "highest_NQR_line_MHz": 21.2}, "Te": {"Vzz_1e21_V_per_m2": 2.81, "asymmetry": 0.41}}}, "structure": {"cell": {"a": 7.994, "b": 6.809, "c": 5.12}, "sites": [["Ni", "4c", 0.1104, 0.25, 0], ["Ni", "4c", 0.6369, 0.25, 0], ["In", "4d", 0.3824, 0.0944, 0.25], ["Te", "4d", 0.1358, 0.5727, 0.25]], "relaxed_in": "r²SCAN", "starting_structure": "a calculated one from the Alexandria database"}, "ground_state": {"method": "r²SCAN", "program": "our DFT code", "energy_above_hull_meV_per_atom": 56, "magnetic_order": "none"}, "notes_on_the_results": {"notes": ["By Löwdin's projections, In's p orbital along the axis of Vzz holds 0.66 electrons, and the two across it 0.75 each on average. These counts move charge from anions to cations, so they compare only between sites with like neighbours, and to about 0.03 electron. In our tests an imbalance of under 0.2 electron followed the gradient poorly.", "The gradient at Ni1 and Ni2 is less sure than the known error says. In our repeats of gradients over 0.3 × 10²¹ V/m² that passed our other checks, our DFT code's and VASP's sizes differed by over a quarter at 17 of 48 sites of Ni and 12 of 44 of Ir, against 4% of all others.", "At Ni1, Ni2 and Te, a coarser mesh of k-points may change the gradient by up to a quarter, or by 0.04 × 10²¹ V/m² where it is small.", "Where the asymmetry is near 1, Vzz's sign and axis say little."]}, "run_times": {"this_property": ["Our DFT code, r²SCAN single point with electric field gradients, 2 runs (16 atoms): 16 s (320 k-points) and 26 s (672 k-points) on 16 vCPUs (AMD EPYC).", "Our DFT code, r²SCAN single point (16 atoms, 320 k-points): 19 s on 16 vCPUs (AMD EPYC).", "Together these used 16 vCPU-minutes."]}}